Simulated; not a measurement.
{"formula": "La8Sn5Bi", "space_group": "I-4", "property": "Mössbauer parameters", "of": {"nucleus": "119Sn"}, "method": {"name": "r²SCAN", "program": "dft", "known_error": "In our tests its isomer shifts missed 27 measured ones by 0.12 mm/s on average, and its splittings were typically a quarter off, and too large for tin(II)."}, "notes": ["The parameters are for atoms at rest. Velocities are for the γ ray of 23.87 keV. The splitting has the sign of eQVzz, for the excited level's tabulated quadrupole moment Q of −132 mb (Stone, IAEA, INDC(NDS)-0833, 2021). A site's number counts its element's sites in the structure's order.", "The isomer shift is against CaSnO₃ or SnO₂, from the density at the nucleus by a straight line that is fitted to the measured shifts of 27 sites. How well it ranks similar crystals hasn't been tested.", "Spin–orbit coupling is left out, which can move the gradients at and beside Sn and Bi. In our tests it moved some heavy elements' by next to nothing, and Bi's in Bi₂Se₃ by over half."], "structure": {"cell": {"a": 9.852, "c": 9.848}, "sites": [["La", "8g", 0.07, 0.3179, 0.9412], ["La", "8g", 0.0711, 0.1769, 0.3059], ["Sn", "2a", 0, 0, 0], ["Sn", "8g", 0.1259, 0.2496, 0.6237], ["Bi", "2c", 0, 0.5, 0.25]], "relaxed_in": "r²SCAN", "starting_structure": "a calculated one from the Alexandria database"}, "values": {"sites": {"Sn1": {"isomer_shift_mm_per_s": 1.92, "quadrupole_splitting_mm_per_s": -0.48, "Vzz_1e21_V_per_m2": 5.82, "asymmetry": 0, "Vzz_axis": "along c"}, "Sn2": {"isomer_shift_mm_per_s": 1.91, "quadrupole_splitting_mm_per_s": -0.43, "Vzz_1e21_V_per_m2": 5.11, "asymmetry": 0.29, "Vzz_axis": "at right angles to c"}}, "mean_isomer_shift_mm_per_s": 1.91}, "ground_state": {"method": "r²SCAN", "program": "dft", "energy_above_hull_meV_per_atom": 2, "magnetic_order": "none"}, "notes_on_the_results": {"notes": ["By Löwdin's projections, Sn1's valence shell holds 1.40 s and 3.19 p electrons, of which the p orbital along the axis of Vzz holds 1.05 electrons, and the two across it 1.07 each on average; Sn2's valence shell holds 1.40 s and 3.20 p electrons, of which the p orbital along the axis of Vzz holds 1.07 electrons, and the two across it 1.07 each on average. These counts move charge from anions to cations, so they compare only between sites with like neighbours, and to about 0.03 electron. In our tests an imbalance of under 0.2 electron followed the gradient poorly. In a few test crystals an s electron was worth about +3.6 mm/s of shift, and a p electron −0.4."]}, "run_times": {"this_property": ["r²SCAN single point with electric field gradients, 2 runs (14 atoms): 21 s (192 k-points) and 35 s (500 k-points) on 16 vCPUs (AMD EPYC).", "r²SCAN single point (14 atoms, 192 k-points): 32 s on 16 vCPUs (AMD EPYC).", "Together these used 23 vCPU-minutes."]}}